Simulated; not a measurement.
{"material": "amorphous SiO₂/largely crystalline HfO₂ with an oxide layer of 75% B and 25% P", "family": "dipole layers between amorphous silica and largely crystalline hafnia", "design": {"dopant": "P", "codopant": "B", "share": 75}, "added_cations_1e14_per_cm2": {"B": 5.44, "P": 1.81}, "method": "Learned potentials made this structure. NEP89 quenched the two films, and PET-MAD relaxed them, and then, with every mass set to 25 u, melted the middle of the stack at 5000 K, held it at 3200 K for 4.5 ps, cooled it to 1400 K in 9 ps and then to 100 K, and relaxed it. r²SCAN at 500 eV (PAW, Γ point, dipole correction) then relaxed it for up to 12 steps, towards 0.12 eV/Å. Atoms tagged 0 stayed where the potentials put them, and those tagged 2 moved as one body. The undoped stacks' and crystalline oxides' values were calculated beforehand in the DFT code, with the same PAW files. A threshold shift is the vacuum step of a blank, which is the same stack with a layer of HfO₂, less this stack's. In trials with P alone, no chain of bonds joined the silica to the hafnia in 3 of 16 cells. The shift of such a cell is that of two separate faces with the oxide between them, and not of a bonded gate stack.", "check_against_measurements": "This method missed its check: for six elements, differences between mean shifts were 0.32 V off, where 0.25 was allowed and predicting no change gives 0.44. That supports a large change's direction, and not its size. The other quantities are unchecked. No measured shift was compared for B. No measured shift was compared for P.", "limits": "There is no silicon channel, gate metal or fixed charge, and the layer was put at the interface by hand. The potentials have no explicit long-range electrostatics. PET-MAD's energies favour large dipoles more than r²SCAN's do, so it probably exaggerates differences between layers. The slab's free faces can set its gap. The melt's height is fixed by an assumed volume for each oxide, which the added thickness mostly repeats.", "note": "This is one small glass. Its step scatters from glass to glass by 0.6 to 1.2 V, depending on the layer, so only the mean of many is a prediction. A state's shares are as the DFT code divides it among the atoms, and another division would give other shares.", "zero_of_the_shifts": "The blank only adds HfO₂ to HfO₂, which should shift nothing, yet its vacuum step lies 0.26 ± 0.05 V from that of the stack with no layer, for an unknown cause. So the zero of these shifts is unsure by about that much, and those from the blank were mostly more negative than the measured ones.", "threshold_shift_of_all_cells_V": {"mean": -0.31, "standard_error": 0.099, "cells": 124, "mean_from_the_stack_with_no_layer": -0.061}, "r2SCAN": {"vacuum_step_hafnia_less_silica_eV": -1.446, "slab_gap_eV": 4.243, "highest_filled_state_shares": {"Si": 0.0, "O": 0.94, "Hf": 0.05, "B": 0.0, "P": 0.0}, "lowest_empty_state_shares": {"Si": 0.0, "O": 0.39, "Hf": 0.6, "B": 0.0, "P": 0.0}, "threshold_shift_V": -0.395, "largest_force_left_eV_per_angstrom": 0.215, "dopants": {"B": {"effective_coordination_number": 2.97, "oxygen_bond_angstrom": 1.37, "share_of_its_oxygens_on_Si": 0.31, "share_of_its_oxygens_on_Hf": 0.5}, "P": {"effective_coordination_number": 3.96, "oxygen_bond_angstrom": 1.531, "share_of_its_oxygens_on_Si": 0.38, "share_of_its_oxygens_on_Hf": 0.5}}, "Si_O_Si_bridges": 41, "oxygens_on_one_Si": 13, "O_O_bonds": 0}, "structure_from_the_learned_potentials": {"cell_angstrom": [10.5, 10.5, 29.0], "elements": "Si O O O O Si Si O O O Si O Si O O Si Si O Si Si O O O O O O O Si O O Si O O O O O O O Si O Si Si O O Si O Si O O O O Si O O O O Si O O O Si O O Si O O Si O O Si Si Si O O O O Hf O O Hf Hf O O O O O Hf O O O O O Hf O O O Hf O O O O O O Hf O O Hf Hf Hf O O O O O Hf O O Hf Hf Hf O O Hf O O Hf O O O O Hf Hf O O Hf O Hf O Hf Hf O Hf Hf O B O O O O O B O O O O P B O B O O B O O P B", "tags": "1111101001001000110101010100110100111100100110101001001000011110010110111121112112111211121211222122111121221212211111122222212121221122221222221111111111111111111111", "positions_angstrom": [[0.356, 4.599, 14.086], [10.192, 6.027, 14.497], [4.287, 10.279, 10.752], [7.251, 7.608, 18.558], [4.388, 2.569, 13.006], [1.683, 9.349, 5.876], [9.163, 6.839, 9.598], [3.358, 4.165, 8.471], [4.925, 0.256, 5.633], [8.41, 7.973, 10.517], [9.61, 0.079, 6.06], [5.833, 0.377, 8.1], [2.822, 10.29, 13.66], [0.012, 7.313, 8.752], [5.95, 8.423, 5.304], [5.747, 9.278, 8.37], [7.469, 2.355, 9.75], [4.42, 0.156, 13.601], [7.364, 8.308, 6.148], [7.927, 8.427, 12.022], [2.105, 6.207, 7.719], [0.556, 4.477, 12.478], [8.967, 1.576, 5.882], [6.335, 3.297, 10.087], [4.511, 8.769, 7.424], [5.626, 8.499, 9.746], [7.072, 8.589, 7.731], [4.584, 9.181, 5.83], [8.656, 1.946, 13.212], [2.263, 0.194, 12.173], [1.116, 0.447, 8.181], [6.326, 8.724, 12.119], [8.209, 4.13, 6.572], [3.106, 8.949, 5.152], [7.988, 7.148, 15.814], [1.5, 6.815, 11.647], [8.256, 1.332, 10.699], [8.36, 7.389, 13.174], [8.014, 2.541, 6.804], [8.266, 6.064, 8.472], [8.033, 8.042, 17.17], [0.682, 6.831, 7.347], [0.907, 7.991, 6.269], [7.668, 9.538, 16.675], [5.02, 8.896, 11.18], [1.533, 2.036, 8.166], [7.98, 0.886, 12.229], [8.243, 2.182, 8.376], [1.439, 4.883, 9.946], [2.145, 10.183, 7.188], [6.48, 2.259, 6.396], [2.82, 0.49, 10.632], [10.131, 0.107, 7.617], [10.202, 5.732, 6.691], [9.961, 3.346, 14.573], [7.892, 6.78, 5.979], [8.597, 5.654, 6.923], [3.987, 2.076, 7.206], [8.492, 9.428, 5.74], [9.641, 5.791, 10.74], [0.645, 5.483, 11.219], [3.581, 6.347, 10.051], [8.546, 9.896, 12.396], [5.31, 1.259, 6.837], [0.48, 10.253, 5.182], [3.284, 1.896, 9.916], [3.064, 2.584, 8.404], [1.578, 10.441, 9.688], [3.874, 8.033, 11.9], [2.675, 5.5, 9.039], [3.131, 6.64, 11.609], [8.612, 6.451, 14.48], [2.632, 3.146, 18.688], [7.469, 2.86, 19.587], [1.964, 9.403, 22.034], [1.776, 4.344, 14.814], [3.748, 9.898, 18.318], [5.344, 2.884, 18.261], [8.963, 9.403, 22.032], [3.835, 4.228, 14.15], [1.79, 6.573, 19.736], [3.714, 9.077, 23.846], [4.259, 8.353, 19.463], [1.888, 7.296, 15.798], [0.116, 0.154, 20.22], [1.96, 1.43, 21.832], [2.388, 3.753, 16.862], [0.255, 7.935, 19.906], [5.656, 4.741, 14.361], [5.463, 4.151, 22.032], [4.22, 7.587, 16.057], [8.964, 4.155, 22.036], [5.37, 6.81, 19.652], [7.276, 0.337, 20.285], [3.713, 1.384, 23.786], [0.212, 6.636, 23.797], [3.715, 0.016, 22.316], [8.764, 5.15, 18.188], [7.214, 6.635, 23.792], [1.964, 4.155, 22.031], [1.656, 5.76, 17.697], [7.435, 1.394, 16.965], [6.845, 4.025, 16.279], [5.732, 1.542, 19.77], [0.216, 3.825, 23.846], [5.273, 6.053, 17.72], [5.463, 7.93, 23.422], [0.212, 0.018, 22.317], [6.974, 4.308, 18.237], [7.212, 3.825, 23.848], [1.906, 0.184, 18.509], [0.212, 9.078, 23.845], [8.961, 1.431, 21.836], [3.688, 5.728, 20.152], [5.342, 1.588, 16.626], [3.808, 2.815, 15.822], [0.644, 10.018, 16.421], [8.984, 1.532, 19.762], [9.033, 6.543, 19.513], [8.963, 7.931, 23.423], [8.964, 6.682, 21.838], [3.715, 6.635, 23.794], [5.463, 2.679, 23.422], [5.461, 1.43, 21.836], [0.213, 1.385, 23.789], [1.772, 1.745, 19.757], [7.212, 9.076, 23.847], [9.545, 7.883, 17.778], [5.461, 6.678, 21.839], [1.106, 2.081, 16.541], [8.963, 2.68, 23.422], [1.962, 7.932, 23.426], [0.052, 2.679, 19.614], [7.073, 5.575, 20.106], [0.214, 5.27, 22.323], [5.464, 9.401, 22.03], [3.714, 5.268, 22.321], [7.214, 1.384, 23.793], [0.279, 9.435, 18.512], [7.214, 5.267, 22.32], [1.962, 6.682, 21.841], [1.964, 2.68, 23.418], [7.215, 0.018, 22.319], [3.713, 3.826, 23.846], [3.026, 7.932, 15.366], [1.898, 0.753, 14.596], [1.993, 8.031, 18.054], [9.126, 0.223, 18.134], [5.563, 0.254, 18.306], [6.339, 1.048, 12.336], [6.805, 4.57, 15.036], [6.076, 1.656, 14.686], [2.881, 8.812, 14.326], [9.959, 1.016, 14.926], [3.787, 0.666, 20.117], [0.813, 0.834, 15.72], [4.441, 6.293, 16.624], [7.909, 5.023, 14.371], [1.807, 6.999, 17.12], [3.965, 0.133, 16.491], [3.73, 5.272, 16.103], [8.041, 0.244, 17.219], [0.233, 5.443, 20.194], [3.503, 5.5, 12.666], [5.296, 1.426, 13.421], [9.516, 2.133, 14.239]]}, "structure_after_r2SCAN": {"cell_angstrom": [10.5, 10.5, 29.0], "elements": "Si O O O O Si Si O O O Si O Si O O Si Si O Si Si O O O O O O O Si O O Si O O O O O O O Si O Si Si O O Si O Si O O O O Si O O O O Si O O O Si O O Si O O Si O O Si Si Si O O O O Hf O O Hf Hf O O O O O Hf O O O O O Hf O O O Hf O O O O O O Hf O O Hf Hf Hf O O O O O Hf O O Hf Hf Hf O O Hf O O Hf O O O O Hf Hf O O Hf O Hf O Hf Hf O Hf Hf O B O O O O O B O O O O P B O B O O B O O P B", "tags": "1111101001001000110101010100110100111100100110101001001000011110010110111121112112111211121211222122111121221212211111122222212121221122221222221111111111111111111111", "positions_angstrom": [[0.392, 4.998, 14.146], [10.285, 6.461, 14.518], [4.279, 10.31, 10.723], [7.308, 8.24, 18.388], [4.374, 2.83, 12.913], [1.683, 9.349, 5.876], [9.14, 6.93, 9.575], [3.358, 4.165, 8.471], [4.925, 0.256, 5.633], [8.476, 8.187, 10.411], [9.61, 0.079, 6.06], [5.833, 0.377, 8.1], [2.961, 10.627, 13.62], [0.012, 7.313, 8.752], [5.95, 8.423, 5.304], [5.747, 9.278, 8.37], [7.532, 2.852, 9.643], [4.565, 0.433, 13.442], [7.364, 8.308, 6.148], [8.088, 8.886, 11.849], [2.105, 6.207, 7.719], [0.565, 4.774, 12.55], [8.967, 1.576, 5.882], [6.276, 3.686, 9.676], [4.511, 8.769, 7.424], [5.662, 8.524, 9.76], [7.072, 8.589, 7.731], [4.584, 9.181, 5.83], [8.64, 2.265, 13.378], [2.296, 0.404, 12.162], [1.116, 0.447, 8.181], [6.473, 9.036, 12.068], [8.209, 4.13, 6.572], [3.106, 8.949, 5.152], [8.193, 7.778, 15.72], [1.536, 7.035, 11.535], [8.431, 2.311, 10.837], [8.756, 8.129, 13.109], [8.014, 2.541, 6.804], [8.266, 6.064, 8.472], [8.177, 8.682, 17.068], [0.682, 6.831, 7.347], [0.907, 7.991, 6.269], [7.869, 10.192, 16.575], [5.113, 9.002, 11.186], [1.533, 2.036, 8.166], [8.075, 1.444, 12.142], [8.243, 2.182, 8.376], [1.439, 4.961, 9.996], [2.145, 10.183, 7.188], [6.48, 2.259, 6.396], [2.831, 0.545, 10.608], [10.131, 0.107, 7.617], [10.202, 5.732, 6.691], [9.875, 3.834, 14.653], [7.892, 6.78, 5.979], [8.597, 5.654, 6.923], [3.987, 2.076, 7.206], [8.492, 9.428, 5.74], [9.626, 5.945, 10.77], [0.654, 5.683, 11.22], [3.586, 6.437, 9.972], [8.6, 10.443, 11.915], [5.31, 1.259, 6.837], [0.48, 10.253, 5.182], [3.301, 1.941, 9.913], [3.064, 2.584, 8.404], [1.591, 10.459, 9.69], [4.05, 8.059, 11.925], [2.675, 5.5, 9.039], [3.161, 6.782, 11.514], [8.787, 7.096, 14.367], [2.917, 3.669, 18.642], [7.654, 3.578, 19.419], [2.138, 10.169, 21.97], [1.834, 4.742, 14.842], [3.966, 10.528, 18.319], [5.578, 3.52, 18.052], [9.136, 10.169, 21.968], [3.926, 4.496, 14.076], [1.976, 7.234, 19.686], [3.888, 9.843, 23.783], [4.42, 8.945, 19.389], [2.058, 7.706, 15.762], [0.275, 0.862, 20.154], [2.133, 2.196, 21.768], [2.569, 4.257, 16.836], [0.436, 8.615, 19.867], [5.783, 4.89, 14.093], [5.637, 4.918, 21.968], [4.401, 7.982, 15.969], [9.138, 4.921, 21.972], [5.563, 7.42, 19.578], [7.45, 1.098, 20.219], [3.886, 2.15, 23.723], [0.386, 7.402, 23.733], [3.888, 0.782, 22.252], [8.933, 5.821, 18.093], [7.387, 7.401, 23.728], [2.138, 4.921, 21.967], [1.909, 6.257, 17.701], [7.646, 2.045, 16.8], [7.124, 4.779, 16.04], [5.917, 2.292, 19.685], [0.389, 4.591, 23.782], [5.449, 6.511, 17.665], [5.636, 8.697, 23.358], [0.386, 0.784, 22.253], [7.128, 4.993, 17.992], [7.385, 4.591, 23.784], [2.103, 0.745, 18.484], [0.386, 9.845, 23.782], [9.134, 2.197, 21.772], [3.866, 6.38, 20.103], [5.534, 2.085, 16.52], [3.927, 3.216, 15.781], [0.859, 10.499, 16.387], [9.166, 2.265, 19.67], [9.2, 7.183, 19.438], [9.136, 8.697, 23.359], [9.138, 7.448, 21.774], [3.888, 7.401, 23.73], [5.636, 3.446, 23.358], [5.634, 2.196, 21.772], [0.386, 2.151, 23.725], [1.942, 2.347, 19.695], [7.385, 9.842, 23.783], [9.653, 8.538, 17.766], [5.634, 7.444, 21.775], [1.32, 2.547, 16.507], [9.137, 3.446, 23.358], [2.136, 8.698, 23.362], [0.267, 3.355, 19.466], [7.288, 6.294, 20.058], [0.387, 6.036, 22.259], [5.638, 10.168, 21.966], [3.888, 6.035, 22.257], [7.387, 2.15, 23.729], [0.433, 10.069, 18.471], [7.387, 6.033, 22.257], [2.135, 7.448, 21.778], [2.137, 3.446, 23.354], [7.388, 0.784, 22.255], [3.886, 4.592, 23.782], [3.197, 8.312, 15.311], [2.163, 1.182, 14.578], [2.122, 8.556, 17.98], [9.308, 0.896, 18.054], [5.76, 0.934, 18.288], [6.418, 1.473, 12.186], [6.935, 5.156, 14.745], [6.142, 1.997, 14.555], [3.033, 9.164, 14.262], [10.234, 1.481, 14.847], [3.977, 1.336, 20.076], [1.054, 1.306, 15.676], [4.63, 6.713, 16.543], [7.847, 5.851, 14.002], [1.986, 7.487, 17.093], [4.221, 0.56, 16.441], [3.972, 5.666, 15.999], [8.253, 0.901, 17.114], [0.393, 6.134, 20.131], [3.44, 5.61, 12.55], [5.366, 1.751, 13.295], [9.582, 2.568, 14.299]]}, "run_times": ["melt and quench of 2 cells with the learned potential PET-MAD, 64 runs (166 atoms): 1,981 to 5,864 s each on 4 vCPUs (AMD EPYC, Intel Xeon).", "r²SCAN relaxation, 127 runs (166 atoms): 99 to 917 s each on 16 vCPUs (AMD EPYC, Intel Xeon).", "HSE06 single point, 4 runs (166 atoms): 399 to 1,049 s each on 16 vCPUs (AMD EPYC, Intel Xeon)."]}